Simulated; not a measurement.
{"formula": "Ba3(BO3)2", "space_group": "C2/m", "property": "Bader charges", "method": {"name": "r²SCAN, with Bader's analysis of the density", "program": "our DFT code", "known_error": "In our tests on over 100 crystals, our DFT code's and VASP's mean charges of an element differed by 0.01 e in the median, and by about 0.3 e at most, in perchlorates, where our DFT code's match a calculation with all the electrons."}, "notes": ["A Bader charge is not an oxidation state: in a salt it's usually smaller, and in an alloy it also counts how the atoms share the space.", "Our own script averages the atoms' charges, and gives any maximum of the density on a bond between two like atoms of a non-metal or metalloid to those atoms.", "The remaining notes are on the crystal's structure and ground state.", "The gap in r²SCAN is typically 20 to 30% too narrow, by our tests."], "caution": "The crystal's structure or ground state is in some doubt; see the notes after the results.", "structure": {"cell": {"a": 9.878, "b": 5.462, "c": 7.24, "beta": 117.85}, "sites": [["Ba", "2a", 0, 0, 0], ["Ba", "4i", 0.1989, 0, 0.6708], ["B", "4i", 0.4614, 0, 0.2697], ["O", "4i", 0.3037, 0, 0.1667], ["O", "8j", 0.0433, 0.2816, 0.317]], "relaxed_in": "r²SCAN", "starting_structure": "a calculated one from the Alexandria database"}, "values": {"mean_charges_e": {"Ba": 1.61, "B": 2.39, "O": -1.6}, "mean_basin_volumes_Å3": {"Ba": 24.0, "B": 1.7, "O": 16.2}}, "ground_state": {"method": "r²SCAN", "program": "our DFT code", "energy_above_hull_meV_per_atom": 32, "magnetic_order": "none"}, "notes_on_the_results": {"notes": ["The remaining notes are on the crystal's structure and ground state.", "The crystal lies 32 meV per atom above another structure of this formula, one from our own calculations in space group C2/c."]}, "run_times": {"this_property": ["Our DFT code, r²SCAN single point with Bader charges (11 atoms, 240 k-points): 16 s on 4 vCPUs (AMD EPYC)."]}}